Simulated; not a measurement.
{"formula": "LaCuTeS", "space_group": "P2_1/c", "property": "point defect", "of": {"defect": "F on Te's site"}, "method": {"name": "HSE06 supercell at one k-point, with the atoms held where r²SCAN left them after a search in PBEsol, and corrected for its size", "program": "VASP 6.6.1, with our DFT code for the band gap and the permittivities, and pydefect 0.10.1 for the correction", "known_error": "Twenty donors' levels were 0.13 eV from measured ones on average, but the eight deeper than 0.1 eV were 0.3 off and the worst 1.2."}, "notes": ["Charges from +1 to −1 were calculated, in a supercell of 48 atoms whose images lie 10.2 Å apart. There, at one mean-value k-point, away from Γ, VASP relaxed twelve defect structures with PBEsol, and then, with r²SCAN, the best at each charge that the defect held. A relaxation stops, often at its first step in the second functional, once it is predicted to gain under 4 meV more in the first or 8 meV in the second, and that gain is counted. One that runs out of steps may have up to 50 meV left. The size correction (after Kumagai and Oba) uses a static permittivity of 20 to 26 by axis.", "Only the nearest neighbours are listed, so longer bonds may be left out.", "A shallow level's depth isn't the hybrid's own, since the model takes its mass and permittivity from the study in r²SCAN.", "The remaining notes are on the crystal's structure and ground state.", "r²SCAN puts Cu's and Ag's filled d levels too high, so such a compound's gap is typically 0.6 to 1.1 eV too narrow, and can close.", "With spin–orbit coupling a gap in r²SCAN is usually too narrow, so it needn't be nearer the real one than the gap without."], "caution": "Some of these results are doubtful; see the notes after them.", "values": {"host_band_gap_eV": 1.07, "stable_charges": [1, 0], "transition_levels": [{"charges": "+1/0", "above_valence_band_eV": 1.05, "below_conduction_band_eV": 0.01, "kind": "shallow donor"}]}, "structure": {"cell": {"a": 6.514, "b": 7.792, "c": 7.512, "beta": 94.69}, "sites": [["La", "4e", 0.1428, 0.0292, 0.2765], ["Cu", "4e", 0.4289, 0.6541, 0.4564], ["Te", "4e", 0.3805, 0.1088, 0.7228], ["S", "4e", 0.0948, 0.7277, 0.4999]], "relaxed_in": "r²SCAN", "starting_structure": "a measured one from the Crystallography Open Database"}, "ground_state": {"method": "r²SCAN", "program": "our DFT code", "energy_above_hull_meV_per_atom": 0, "magnetic_order": "none"}, "notes_on_the_results": {"notes": ["VASP then ran HSE06 on four of the defect's structures and on the perfect cell, with the atoms held. Those are the states that were stable in r²SCAN or might become so, and the hybrid hasn't tested any other charge. The valence-band top is the perfect cell's highest level, moved by r²SCAN's step from its k-point to the true top, and the gap of 1.1 eV is HSE06's by our DFT code. These values leave out spin–orbit coupling, which narrows the ground state's gap by 0.14 eV.", "As the Fermi level rises through the gap, the defect's charge goes from +1 to 0. (+1/0) is shallow: no deeper state of its electron was found, and a hydrogen-like model with a calculated band mass of 0.43 free-electron masses binds it by roughly 0.012 eV. No negative state was found to be stable in the gap (though the crossing (+1/−1) lies only 0.20 eV inside the conduction band).", "Counting from the valence-band top, the study from r²SCAN's energies, in the same gap, has (+1/0) shallow, about 0.012 eV from the conduction-band bottom by a hydrogen-like model.", "At a charge of +1, it has 1 Cu at 2.23 Å and 1 La at 2.27 Å, where Te had 3 Cu at 2.64 to 2.70 Å and 4 La at 3.26 to 3.63 Å (of which 3 La are now 3.60 to 4.54 Å away and 2 Cu are now 3.69 to 4.49 Å away), and lies 0.9 Å off the site, and one Cu atom has moved 1.4 Å away from the defect's site.", "Much of the conduction-band bottom lies on La, whose 4f levels r²SCAN misplaces, so the defect's levels are less sure than usual.", "These further numbers aren't settled. Another state at a charge of 0 isn't counted, since some of the charge is in a band. If it is counted, then by HSE06's own states, at +1, 0 and −1, (+1/0) lies 0.26 eV inside the conduction band. The energy of so spread an electron depends on the cell. At its one k-point, the perfect crystal's lowest empty level lies 0.45 eV above the conduction-band bottom, and the electron gains up to 0.11 eV by exchange with itself."]}, "run_times": {"this_property": ["Our DFT code, r²SCAN single point (16 atoms, 24 k-points): 17 s on 4 vCPUs (AMD EPYC).", "Our DFT code, HSE06 single point, 2 runs (16 atoms, 48 k-points): 2.9 min each on 32 vCPUs (AMD EPYC).", "Our DFT code, r²SCAN single point with band energies (16 atoms, 54 k-points, bands at 4 k-points): 23 s on 4 vCPUs (AMD EPYC).", "Our DFT code, r²SCAN DFPT Γ-point phonons, permittivity and Born charges with their ground state (16 atoms, 112 k-points, further k-points of its own for the field's response): 10 min on 16 vCPUs (AMD EPYC).", "pydefect, finite-size charge corrections, 12 runs: 2 to 3 s each on 4 vCPUs, summing to 33 s.", "Its runs, timed or not, include those on the perfect crystal, and the semilocal search for the defect's structures."]}}